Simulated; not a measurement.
{"formula": "ScIrGa2", "space_group": "Cmcm", "property": "relaxed structure and formation energy", "method": {"name": "r²SCAN", "program": "dft", "known_error": "On alloys and other crystals with few anions or none in our tests, it missed measured formation enthalpies by 0.05 eV per atom and volumes by 1.5% on average. Its competing phases and elements may have used one too. Put on one zero, their energies agreed within 0.13 meV per atom in nine of ten, but about one magnetic run in fifty ended in another state."}, "notes": ["A learned potential took the relaxation's first steps, and DFT finished it. No distortion of lower symmetry was looked for, except any that an order of spins or orbitals brings, so the crystal may be unstable against one.", "The values with spin–orbit coupling rest on a further run, with no atom moved. All the others leave it out.", "The hull is built from a list of measured and predicted phases of these elements, in the same method. Most of those were relaxed by a learned potential and then loosely by DFT, which in a few left the potential's cell as it was.", "In our tests the cohesive energies of 22 transition metals missed by 0.4 eV per atom on average, and a compound carries its elements' errors in proportion.", "The states at the Fermi level are averaged over about 0.1 eV.", "The formation energy is relative to hcp Sc (ferromagnetic in r²SCAN, unlike the real metal; the moments lower that metal by about 40 meV per Sc atom), fcc Ir and α-Ga.", "Our list of phases has no other structure of this formula, so none was compared."], "values": {"formation_energy_eV_per_atom": -0.793, "energy_above_hull_meV_per_atom": 27, "cohesive_energy_eV_per_atom": 5.0, "band_gap_eV": 0.0, "states_at_fermi_level_per_eV_per_atom": 0.55, "unenhanced_sommerfeld_coefficient_mJ_per_K2_per_mol_of_atoms": 1.28, "density_g_per_cm3": 9.35, "volume_Å3_per_atom": 16.71, "magnetic_order": "none", "formation_energy_with_spin_orbit_eV_per_atom": -0.789, "band_gap_with_spin_orbit_eV": 0.0, "states_at_fermi_level_with_spin_orbit_per_eV_per_atom": 0.54, "dimensions_of_bonding": 3, "is_polar": false, "nearest_neighbours_Å": {"Ir–Ga": 2.54, "Sc–Ir": 2.75}, "neighbours": {"Sc": "3 Ir (1 at 2.75 and 2 at 2.94 Å), 10 Ga (4 at 2.93, 2 at 3.03 and 4 at 3.24 Å) and 2 Sc at 3.67 Å [2 more Ir at 3.50 Å]", "Ir": "6 Ga (2 at 2.54 and 4 at 2.57 Å) and 3 Sc (1 at 2.75 and 2 at 2.94 Å)", "Ga": "3 Ir (1 at 2.54 and 2 at 2.57 Å), 2 Ga at 2.64 and 2.65 Å and 5 Sc (2 at 2.93, 1 at 3.03 and 2 at 3.24 Å) [2 more Ga at 3.15 Å]"}, "lowest_mixture_of_other_formulas": [{"formula": "Sc6Ir5Ga7", "space_group": "P6_3/mcm", "share_of_atoms": 0.562, "formation_energy_eV_per_atom": -0.943, "structure_is_from": "OQMD"}, {"formula": "Sc2Ir3Ga9", "space_group": "Cmcm", "share_of_atoms": 0.438, "formation_energy_eV_per_atom": -0.663, "structure_is_by_analogy": true}], "energy_above_that_mixture_meV_per_atom": 27}, "structure": {"cell": {"a": 4.201, "b": 9.621, "c": 6.615}, "sites": [["Sc", "4c", 0, 0.0826, 0.25], ["Ir", "4c", 0, 0.7969, 0.25], ["Ga", "8f", 0, 0.3667, 0.0506]], "relaxed_in": "r²SCAN", "before_relaxation": {"source": "a calculated one from the Open Quantum Materials Database", "space_group": "Cmcm", "cell": {"a": 4.215, "b": 9.704, "c": 6.649}, "sites": [["Sc", "4c", 0, 0.0825, 0.25], ["Ir", "4c", 0, 0.796, 0.25], ["Ga", "8f", 0, 0.3682, 0.0499]]}}, "notes_on_the_results": {"notes": ["The relaxed crystal is itself among the listed phases, one from OQMD.", "No lower state came from starting with parallel or opposed spins."]}, "run_times": {"relaxation_and_ground_state": ["The learned potential PET-MAD, first guess at the structure, which DFT may not use (8 atoms): 13 s on 4 vCPUs (Intel Xeon).", "r²SCAN single point, 8 runs (8 atoms): from 9 s (72 k-points, spin-polarised) to 23 s (240 k-points, spin-polarised, light settings) on 4 vCPUs (AMD EPYC), summing to 2.1 min.", "r²SCAN single point, 4 runs (16 atoms, spin-polarised, light settings): from 12 s (120 k-points) to 18 s (144 k-points) on 16 vCPUs (AMD EPYC), summing to 61 s.", "r²SCAN relaxation (8 atoms, 288 k-points, 7 steps): 12 s on 16 vCPUs (AMD EPYC).", "r²SCAN single point with band energies (8 atoms, 320 k-points, bands at 286 k-points): 11 s on 16 vCPUs (AMD EPYC).", "r²SCAN single point with density of states (8 atoms, 162 k-points, 1,296-point k-mesh for the density of states): 11 s on 16 vCPUs (AMD EPYC).", "r²SCAN+SOC single point with density of states (8 atoms, 162 k-points, 1,296-point k-mesh for the density of states): 31 s on 16 vCPUs (AMD EPYC).", "Together these used 43 vCPU-minutes."]}}